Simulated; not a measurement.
{"formula": "FrAuPuSe3", "space_group": "Cmcm", "property": "band gap", "method": {"name": "HSE06, without phonons or spin–orbit coupling", "program": "dft", "known_error": "We have no test on such magnets, and in our tests on four magnetic dioxides of actinides HSE06 missed the measured gap by 0.3 eV on average."}, "notes": ["Whether the gap is direct is judged in the zone of the magnetic cell, which is twice as large as the crystal's primitive cell and folds its bands.", "Spin–orbit coupling, which is left out, splits a partly filled f shell, and may change this gap markedly.", "The remaining notes are on the crystal's structure and ground state.", "Nearly all the compounds of Fr from which the hull is built are copies of like elements' compounds, so a missing competing phase is likelier than usual.", "A partly filled 5f shell has several states in r²SCAN, and a calculation can end in one that is up to 0.1 eV per atom above the lowest, with another gap and another ranking of the magnetic orders.", "r²SCAN puts the filled 5f levels of plutonium too high and the empty ones too low, so the real gap may be much wider than r²SCAN's.", "r²SCAN+rVV10 can choose the wrong magnetic order, or give one to a crystal that really has none."], "caution": "The crystal's structure or ground state is in some doubt; see the notes after the results.", "values": {"band_gap_eV": 0.55, "gap_type": "indirect", "least_direct_gap_eV": 0.9, "band_gap_with_spin_orbit_eV": null}, "structure": {"cell": {"a": 4.229, "b": 15.982, "c": 10.754}, "sites": [["Fr", "4c", 0, 0.2538, 0.25], ["Au", "4c", 0, 0.5455, 0.25], ["Pu", "4a", 0, 0, 0], ["Se", "4c", 0, 0.9422, 0.25], ["Se", "8f", 0, 0.3824, 0.5391]], "relaxed_in": "r²SCAN+rVV10", "starting_structure": "a guess, made by putting other elements into another crystal's structure, with its cell estimated from like compounds, by learned potentials and a fit to DFT's volumes"}, "ground_state": {"method": "r²SCAN+rVV10", "program": "dft", "energy_above_hull_meV_per_atom": 0, "band_gap_eV": 0.18, "band_gap_with_spin_orbit_eV": 0.15, "magnetic_order": "antiferromagnetic", "kind_of_order_is_decided_in_this_method": false}, "notes_on_the_results": {"notes": ["HSE06 with spin–orbit coupling isn't set up here for magnets. The change that the coupling makes in r²SCAN+rVV10 would leave a gap of 0.52 eV, but what it does to this partly filled shell there needn't hold in HSE06.", "The remaining notes are on the crystal's structure and ground state.", "The ground state's moments on plutonium are the spins alone, without the orbital moments that spin–orbit coupling brings. The real moments on plutonium, and their order, may be quite different, or they may vanish.", "The magnetic order is undecided, since the lowest states are too close to rank with confidence.", "The ground state's band edges weren't searched for again with spin–orbit coupling, so its gap with that may be too wide.", "A run with spin–orbit coupling can settle in several states, so it was started both afresh and from the saved density of a run without the coupling. The start from the density gives the values with the coupling, since it ended 13 meV per Pu atom below the fresh start, which had a gap of 0.20 eV. These starts can't rule out a still lower state. Each run that read the density was on the DFT code, and its time includes a repeat of the run that saved it."]}, "run_times": {"this_property": ["HSE06 single point with band energies, 6 runs (24 atoms, 6 k-points, spin-polarised): from 20 min to 42 min (both of those: bands at 3 k-points) on 32 vCPUs (Intel Xeon), summing to 3.2 h.", "PBEsol+U single point, 2 runs (24 atoms, 6 k-points, spin-polarised): 2.5 to 5.5 min each on 4 vCPUs (Intel Xeon).", "PBEsol+U search for the lowest filling of the orbitals (24 atoms, 6 k-points, spin-polarised, light settings): 2.3 min on 16 vCPUs (AMD EPYC).", "Together these used 102 vCPU-hours."]}}